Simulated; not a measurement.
{"formula": "Zn2FeRh3O8", "space_group": "R-3m", "property": "electric field gradients and quadrupole couplings", "method": {"name": "r²SCAN+U (U = 2.5 eV on Fe)", "program": "dft", "known_error": "In our tests on 74 crystals, none a known magnet or with a U, 83 quadrupole couplings lay typically 10% from the measured ones, but small ones can be far off, and in four salts with nearly degenerate d orbitals Fe's Mössbauer splittings were mostly 1.6 to 3 times too large."}, "notes": ["The gradients are for atoms at rest. Vzz is the tensor's principal value of largest size. A coupling is the size of eQVzz/h, for the isotope's tabulated quadrupole moment Q (Stone, IAEA, INDC(NDS)-0833, 2021). A site's number counts its element's sites in the structure's order.", "The gradients are those of the magnetic state, whose order, uneven filling of the orbitals or slight distortion can give a site a gradient or an asymmetry that the structure's symmetry forbids. Where it makes a site's atoms differ, the largest is given. An NQR line leaves out the hyperfine field of that order, which would split it.", "The remaining notes are on the crystal's structure and ground state.", "In our tests on oxides, the gap in r²SCAN with a U missed measured ones by 0.5 eV on average, and was about as often too wide as too narrow.", "r²SCAN+U can choose the wrong magnetic order, or give one to a crystal that really has none."], "values": {"sites": {"Zn": {"Vzz_1e21_V_per_m2": 1.09, "asymmetry": 0.02, "Vzz_axis": "along c (towards a neighbouring O)", "isotope": "67Zn", "quadrupole_coupling_size_MHz": 3.23, "highest_NQR_line_MHz": 0.969}, "Fe": {"Vzz_1e21_V_per_m2": 1.25, "asymmetry": 0.02}, "Rh": {"Vzz_1e21_V_per_m2": 1.58, "asymmetry": 0.18}, "O1": {"Vzz_1e21_V_per_m2": -0.102, "asymmetry": 0.01, "isotope": "17O", "quadrupole_coupling_size_MHz": 0.063, "highest_NQR_line_MHz": 0.019}, "O2": {"Vzz_1e21_V_per_m2": -4.94, "asymmetry": 0.07, "isotope": "17O", "quadrupole_coupling_size_MHz": 3.06, "highest_NQR_line_MHz": 0.916}}}, "structure": {"cell": {"a": 6.07, "c": 14.383}, "sites": [["Zn", "6c", 0, 0, 0.3792], ["Fe", "3a", 0, 0, 0], ["Rh", "9d", 0.5, 0, 0.5], ["O", "6c", 0, 0, 0.24], ["O", "18h", 0.1539, 0.8461, 0.0856]], "relaxed_in": "r²SCAN+U (U = 2.5 eV on Fe)", "starting_structure": "a guess, made by putting other elements into another crystal's structure, and relaxing or resizing it with learned potentials"}, "ground_state": {"method": "r²SCAN+U", "program": "dft", "energy_above_hull_meV_per_atom": 0, "magnetic_order": "antiferromagnetic"}, "run_times": {"this_property": ["r²SCAN+U single point with electric field gradients (28 atoms, 160 k-points, spin-polarised): 42 s on 16 vCPUs (AMD EPYC)."]}}